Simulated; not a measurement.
{"material": "amorphous Ta₆₂Ba₁₅Zr₁₃Ge₁₀ oxide", "nominal_atomic_percent": {"Ba": 4.75, "Ge": 3.16, "O": 68.35, "Ta": 19.62, "Zr": 4.11}, "how_its_cells_were_made": "The learned potential PET-MAD-S 1.6 cooled 6 melts of about 102 atoms (starting temperature 4000 to 4500 K) at 88 to 98 K/ps, with its pressure corrected to DFT's, to 45% of their starting temperature, and then to 300 K in a few ps. VASP, in r²SCAN+rVV10 without spin, then relaxed each glass's atoms and volume at 0 K. Springs kept the hot anions from pairing. So fast a quench leaves more disorder than a real glass has, and the composition may really crystallise or unmix.", "cells": 6, "density": {"method": "The volume that VASP's r²SCAN+rVV10 gave after the learned potential's quench.", "known_error": "It was 4% from the measured density (root mean square) in 45 oxide glasses and dense films.", "g_per_cm3": 6.9}, "thermal_conductivity": {"method": "Calculated by the harmonic theory of Allen and Feldman, in r²SCAN+rVV10 without spin, by our plane-wave PAW DFT code. That relaxed each cell's atoms again at its volume, to 0.003 eV/Å, and found its force constants by perturbation theory, at 500 eV and Γ. They were interpolated to 4×4×4 wavevectors, with the long-ranged forces of the Born charges. A mode's diffusivity sums its couplings to the others by the heat flux, and we gave that sum's delta function a Gaussian's standard deviation of 1 to 1.1 meV, which is four spacings of the lower half of the modes. The modes have Bose–Einstein statistics, and the structure is frozen at every temperature. Anharmonicity, the long free paths of sound waves, any electrons' heat and a film's interfaces are left out.", "known_error": "It usually reads low, and it failed its check on films. For about 55 bulk oxide glasses at room temperature, it gave a median 0.8 of the measured value, and 0.65 to 1.1 for eight in ten. About a quarter of those were measured as diffusivities, which we multiplied by our own heat capacities. For 19 oxide and nitride films the median was 0.8 too, but that range was 0.5 to 1.6, and it predicted the changes between one laboratory's films no better than assuming none. In–Zn and In–Ga–Zn oxides read 0.45 to 0.75, and no oxide of Hf or Zr could be checked. Other temperatures are nearly unchecked, and the cold values can be much lower still, as Si₃N₄'s was at 100 K.", "numerical_tests": "In tests on three to fourteen oxide cells each, other k-points, a higher cutoff or HSE06 moved the value at 300 K by under 2%. Twice the atoms moved Al₂O₃'s by 2%, and SiO₂'s by −1 ± 8%. VASP's force constants, with our own sum, agreed within 3% in two cells.", "at_300_k_w_per_m_k": 0.627, "its_standard_error_over_the_cells": 0.02, "by_cell_at_300_k_w_per_m_k": {"1": 0.565, "2": 0.573, "3": 0.669, "4": 0.694, "5": 0.594, "6": 0.668}, "thermal_diffusivity_at_300_k_mm2_per_s": 0.288, "by_temperature_w_per_m_k": {"100 K": 0.333, "150 K": 0.443, "200 K": 0.523, "250 K": 0.583, "300 K": 0.627, "400 K": 0.684, "500 K": 0.718, "600 K": 0.738}}, "minimum_thermal_conductivity": {"method": "Cahill and Pohl's formula, for comparison, with the speeds of sound from Voigt's averages of VASP's r²SCAN+rVV10 elastic constants. For those a learned potential proposed how the ions follow a strain.", "known_error": "For about 75 oxides and nitrides, the value at 300 K was a median 1.0 times the measured one, and 0.7 to 1.6 for eight in ten. Such cells' Young's moduli average about a fifth under the measured ones, so the speeds are probably a tenth low.", "longitudinal_and_transverse_speeds_km_per_s": [4.06, 2.19], "at_300_k_w_per_m_k": 0.75, "at_high_temperature_w_per_m_k": 0.8}, "thermodynamics": {"method": "Our harmonic sums over the same r²SCAN+rVV10 modes of our DFT code, at constant volume.", "known_error": "They weren't checked against measurements. They leave out anharmonicity, expansion, the glass transition and the configurational entropy.", "heat_capacity_j_per_g_k": {"100 K": 0.142, "150 K": 0.204, "200 K": 0.252, "250 K": 0.288, "300 K": 0.316, "400 K": 0.352, "500 K": 0.373, "600 K": 0.386}, "vibrational_entropy_at_300_k_j_per_k_and_mole_of_atoms": 21.1, "zero_point_energy_mev_per_atom": 69.5}, "vibrations": {"method": "Our sums over the same harmonic r²SCAN+rVV10 modes and Allen–Feldman diffusivities of our DFT code, with the cells pooled. A participation ratio is 1 where all atoms share a mode's energy equally.", "known_error": "They weren't checked against measurements. In four cells of various glasses, VASP's wavenumbers agreed within about 5 cm⁻¹ (root mean square). So small a cell describes the lowest band poorly, and overstates a localised mode's participation ratio.", "columns": ["per cent of the modes", "their mean diffusivity in mm²/s", "per cent of the conductivity at 300 K", "their mean participation ratio at Γ", "per cent of the infrared intensity at Γ, by the Born charges of every cell"], "by_wavenumber_per_cm": {"0 to 100": [12.7, 0.451, 26.3, 0.21, 1.2], "100 to 200": [18.0, 0.293, 23.5, 0.34, 4.5], "200 to 300": [16.2, 0.262, 17.5, 0.37, 12.3], "300 to 400": [13.1, 0.249, 12.1, 0.32, 16.8], "400 to 500": [11.1, 0.213, 7.6, 0.25, 15.5], "500 to 600": [8.3, 0.211, 4.7, 0.17, 17.2], "600 to 700": [7.7, 0.243, 4.1, 0.2, 16.7], "700 to 800": [5.0, 0.278, 2.4, 0.17, 8.6], "800 to 900": [5.1, 0.204, 1.4, 0.16, 5.0], "900 to 1000": [2.7, 0.096, 0.3, 0.08, 2.1], "1000 to 1100": [0.1, 0.029, 0.0, 0.02, 0.1]}}, "dielectric_response": {"method": "Perturbation theory in r²SCAN+rVV10 by our DFT code, on a shifted 2×2×2 mesh, with the ions' part from the harmonic modes at Γ. One soft mode can dominate that part in a cell, so these are medians over every cell.", "known_error": "These weren't themselves checked against measurements. In 356 oxide cells both constants were a median 2% above those of a method in VASP, whose static constant erred by about 25% against measured oxides. That one was 1.6 to 1.8 times too high for five of nine films with much La or Zr, and only 0.4 to 0.6 of the four highest measured constants, those of Nb₂O₅, SrTa₂O₆, LaLuO₃ and a bismuth borate.", "electronic_dielectric_constant": 4.07, "static_dielectric_constant": 17.3, "mean_born_charges_e": {"Ba": 2.92, "Ge": 3.75, "O": -2.35, "Ta": 5.73, "Zr": 5.25}}, "run_times": ["r²SCAN+rVV10 relaxation, perturbation theory with a field and Allen–Feldman sums in our DFT code, 6 runs (101 to 104 atoms): 535 to 853 s each on 16 vCPUs (AMD EPYC)."]}